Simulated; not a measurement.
{"formula": "CeNi2Al3", "space_group": "P6/mmm", "property": "relaxed structure and ground state", "method": {"name": "BEEF-vdW", "program": "VASP 6.6.1", "in_general": "The crystal is relaxed with density functional theory in VASP, a plane-wave PAW code, using BEEF-vdW, a nonlocal van der Waals functional that was trained on molecules, solids and surfaces, with spin. DFT starts from a learned potential's guess (PET-MAD or PET-OMat) where that lies near the starting structure, and from the starting structure too where the guess goes far. A few collinear magnetic orders are tried wherever a moment survives, and the relaxation keeps the starting symmetry unless such an order lowers it. All this is at 0 K, for perfectly ordered crystals, without zero-point energy, spin–orbit coupling or a Hubbard U. VASP gives the energies, forces and stresses, and our own optimiser moves the atoms and the cell, with the stress corrected for the finite cutoff."}, "notes": ["Ce's 4f electrons are in the valence. Functionals often place such levels poorly, and we haven't tested BEEF-vdW on them."], "values": {"volume_Å3_per_atom": 16.47, "density_g_per_cm3": 5.69, "formation_energy_eV_per_atom": -0.611, "band_gap_eV": 0.0, "magnetic_order": "none"}, "structure": {"cell": {"a": 5.304, "c": 4.056}, "sites": [["Ce", "1a", 0, 0, 0], ["Ni", "2c", "1/3", "2/3", 0], ["Al", "3g", 0.5, 0, 0.5]], "relaxed_in": "BEEF-vdW", "starting_structure": "a calculated one from the Materials Project", "before_relaxation": {"space_group": "P6/mmm", "cell": {"a": 5.25, "c": 4.016}, "sites": [["Ce", "1a", 0, 0, 0], ["Ni", "2c", "1/3", "2/3", 0], ["Al", "3g", 0.5, 0, 0.5]]}}, "notes_on_the_results": {"notes": ["Relaxed CeNi₂Al₃: space group P6/mmm, 6 atoms in the primitive cell, 16.47 Å³ per atom, 5.69 g/cm³", "Neighbours: Ce has 6 Ni at 3.06 Å and 12 Al at 3.34 Å. Ni has 6 Al at 2.54 Å, 3 Ni at 3.06 Å and 3 Ce at 3.06 Å. Al has 4 Ni at 2.54 Å, 4 Al at 2.65 Å and 4 Ce at 3.34 Å [icosahedron].", "Formation energy: −0.611 eV per atom, from fcc Ce (space group Fm-3m), ferromagnetic fcc Ni (space group Fm-3m) and fcc Al (space group Fm-3m).", "Magnetism: no moments. No lower state came from starting with parallel or opposed spins.", "Band gap (BEEF-vdW): none, so it is a metal. The density of states at the Fermi level, averaged over about 0.1 eV, is 1.00 per eV per atom."]}, "run_times": {"this_calculation": ["VASP, BEEF-vdW single point, 9 runs: from 2.5 min (6 atoms, 288 k-points, spin-polarised, light settings) to 39 min (12 atoms, 144 k-points, spin-polarised, light settings) on 16 vCPUs, summing to 76 min.", "The learned potential PET-OMat, finite-difference Hessian to precondition DFT's relaxation (6 atoms): 10 s on 4 vCPUs (Intel Xeon).", "VASP, BEEF-vdW relaxation (6 atoms, 288 k-points, 6 steps): 13 min on 16 vCPUs (AMD EPYC).", "VASP, BEEF-vdW single point with band energies (6 atoms, 640 k-points, bands at 116 k-points): 3.4 min on 16 vCPUs (AMD EPYC).", "Together these used 25 vCPU-hours."]}}